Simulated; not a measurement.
{"formula": "Bi4GeTe7", "space_group": "P-3m1", "property": "an insulator's band gap by Slater's half-occupation idea, a semilocal stand-in for GW", "method": {"name": "the DFT-1/2 method, starting from the crystal as relaxed in r²SCAN+rVV10", "program": "VASP 6.6.1; Quantum ESPRESSO 7.5 for the free atoms' tabulated potentials", "run_in": "PBEsol-1/2", "in_general": "Ferreira, Marques and Teles's method (2008) adds to PBEsol the change in an atom's potential on losing half an electron, cut off to give the widest gap. It is self-consistent, without spin–orbit coupling. Against Tran and Blaha's measured gaps (2017), ours average 0.3 eV too wide for 32 semiconductors (at worst 1.0), and too narrow for five wide-gap oxides (0.5), seven wide-gap halides (1.0), and copper(I) oxide and halides (0.9). Quantum ESPRESSO's atomic code gives that change in the potential, and VASP the levels. Our own scripts trim the change, add it to the PAW data, choose the shells and radii, and find the band edges.", "caveats": ["Its base functional and its rule for d shells were kept here partly because the alternatives overshot measured gaps further, and this crystal may have been among those compared.", "The real crystal has Ge and Bi partly mixed. This is an ordered model of it."]}, "notes": ["In plain PBEsol, the valence top's projection on the atoms' orbitals is 67% Te p and 18% Bi s. Half an electron was taken from Te 5p."], "caution": "Some of these results are doubtful; see the notes after them.", "structure": {"cell": {"a": 4.359, "c": 24.436}, "sites": [["Bi", "2d", "1/3", "2/3", 0.1523], ["Bi", "2d", "1/3", "2/3", 0.4159], ["Ge", "1a", 0, 0, 0], ["Te", "1b", 0, 0, 0.5], ["Te", "2c", 0, 0, 0.2231], ["Te", "2d", "1/3", "2/3", 0.6549], ["Te", "2d", "1/3", "2/3", 0.9329]], "relaxed_in": "r²SCAN+rVV10", "starting_structure": "a calculated one from the Materials Project"}, "values": {"band_gap_in_PBEsol-1/2_in_eV": 1.31, "excess_of_the_least_direct_gap_over_the_band_gap_in_PBEsol-1/2_in_eV": 0}, "notes_on_the_results": {"notes": ["Band gap in PBEsol-1/2, by VASP, on the structure that r²SCAN+rVV10 gave: 1.31 eV, direct, at A.", "The radius was scanned on a coarser k-mesh, where plain PBEsol gives a gap of 0.51 eV. With Te 5p's potential cut off at 1.81, 2.12 and 2.47 Å, the gap is 1.16, 1.30 and 1.14 eV, so 2.11 Å was taken, at the peak of a curve through those.", "With the correction, the projection is 74% Te p and 18% Bi s at the valence top, and 52% Bi p, 24% Te s and 16% Ge p at the conduction bottom. The tin and lead chalcogenides that we tested have such a top too, and their gaps came out too wide by about 0.6 eV or more, partly for want of spin–orbit coupling.", "Band gap in r²SCAN+rVV10 itself, by our DFT code in the ground state: 0.79 eV, direct, at A."], "on_the_method": {"caveats": ["With the correction, the projection is 74% Te p and 18% Bi s at the valence top, and 52% Bi p, 24% Te s and 16% Ge p at the conduction bottom. The tin and lead chalcogenides that we tested have such a top too, and their gaps came out too wide by about 0.6 eV or more, partly for want of spin–orbit coupling."]}}, "run_times": {"this_calculation": ["VASP, PBEsol-1/2 ground state and band-edge search, with the coarser runs that choose the correction (12 atoms, 98 k-points): 5.7 min on 16 vCPUs (AMD EPYC)."]}}